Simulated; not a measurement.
{"formula": "Sr3Ga3NbSi2O14", "space_group": "P321", "property": "Bader charges", "method": {"name": "r²SCAN, with Bader's analysis of the density", "program": "our DFT code", "known_error": "In our tests on over 100 crystals, our DFT code's and VASP's mean charges of an element differed by 0.01 e in the median, and by about 0.3 e at most, in perchlorates, where our DFT code's match a calculation with all the electrons."}, "notes": ["Sites are numbered by element in the order of the structure's list, and are given only where an element's atoms differ by 0.05 e or more.", "A Bader charge is not an oxidation state: in a salt it's usually smaller, and in an alloy it also counts how the atoms share the space.", "Our own script averages the atoms' charges, and gives any maximum of the density on a bond between two like atoms of a non-metal or metalloid to those atoms.", "The remaining notes are on the crystal's structure and ground state.", "In a wide-gap oxide of Ti, V, Nb, Ta, Mo or W, the gap in r²SCAN is typically 0 to 15% below the measured edge of absorption, by our tests."], "caution": "The crystal's structure or ground state is in some doubt; see the notes after the results.", "structure": {"cell": {"a": 8.3, "c": 5.081}, "sites": [["Sr", "3e", 0.4281, 0, 0], ["Ga", "3f", 0.746, 0, 0.5], ["Nb", "1a", 0, 0, 0], ["Si", "2d", "1/3", "2/3", 0.464], ["O", "2d", "1/3", "2/3", 0.7782], ["O", "6g", 0.0941, 0.2217, 0.7682], ["O", "6g", 0.1668, 0.6927, 0.3305]], "relaxed_in": "r²SCAN", "starting_structure": "a calculated one from the Materials Project"}, "values": {"mean_charges_e": {"Sr": 1.68, "Ga": 1.98, "Nb": 2.92, "Si": 3.3, "O": -1.46}, "charges_of_unlike_sites_e": {"O1": -1.64, "O2": -1.31, "O3": -1.56}, "mean_basin_volumes_Å3": {"Sr": 17.1, "Ga": 8.1, "Nb": 8.8, "Si": 2.9, "O": 15.2}}, "ground_state": {"method": "r²SCAN", "program": "our DFT code", "energy_above_hull_meV_per_atom": 0, "magnetic_order": "none"}, "notes_on_the_results": {"notes": ["The remaining notes are on the crystal's structure and ground state.", "Learned potentials relaxed some other structures of this formula and put them higher, and DFT didn't calculate them, so one may still be lower."]}, "run_times": {"this_property": ["Our DFT code, r²SCAN single point with Bader charges (23 atoms, 180 k-points): 57 s on 4 vCPUs (AMD EPYC)."]}}